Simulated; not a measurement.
{"formula": "MgPt4ZnGa2", "space_group": "R-3m", "property": "relaxed structure and formation energy", "method": {"name": "r²SCAN", "program": "our DFT code", "known_error": "On alloys and other crystals with few anions or none in our tests, it missed measured formation enthalpies by 0.05 eV per atom and volumes by 1.5% on average. Its competing phases and elements may have used any of our builds. Put on one zero, their energies agreed within 0.13 meV per atom in nine of ten, but about one magnetic run in fifty ended in another state."}, "notes": ["A learned potential took the relaxation's first steps, and DFT finished it. No distortion of lower symmetry was looked for, except any that an order of spins or orbitals brings, so the crystal may be unstable against one.", "The values with spin–orbit coupling rest on a further run, with no atom moved. All the others leave it out. In our tests on six compounds, our DFT code and VASP differed by 0.01 eV per atom on average in the coupling's effect on the formation energy.", "The hull is built from a list of measured and predicted phases of these elements, in the same method. Most of those were relaxed by a learned potential and then loosely by DFT, which in a few left the potential's cell as it was.", "In our tests the cohesive energies of 22 transition metals missed by 0.4 eV per atom on average, and a compound carries its elements' errors in proportion.", "The states at the Fermi level are averaged over about 0.1 eV.", "A label such as Pt1 counts that element's sites, in the structure's order.", "The formation energy is relative to hcp Mg, fcc Pt, hcp Zn and α-Ga.", "Our list of phases has no other structure of this formula, so none was compared."], "values": {"formation_energy_eV_per_atom": -0.66, "energy_above_hull_meV_per_atom": 86, "cohesive_energy_eV_per_atom": 4.61, "band_gap_eV": 0.0, "states_at_fermi_level_per_eV_per_atom": 0.41, "unenhanced_sommerfeld_coefficient_mJ_per_K2_per_mol_of_atoms": 0.96, "density_g_per_cm3": 14.21, "volume_Å3_per_atom": 14.75, "magnetic_order": "none", "formation_energy_with_spin_orbit_eV_per_atom": -0.622, "band_gap_with_spin_orbit_eV": 0.0, "states_at_fermi_level_with_spin_orbit_per_eV_per_atom": 0.43, "dimensions_of_bonding": 3, "is_polar": false, "nearest_neighbours_Å": {"Pt–Zn": 2.56, "Pt–Ga": 2.62, "Mg–Pt": 2.72}, "neighbours": {"Mg": "8 Pt (6 at 2.72 and 2 at 2.74 Å) and 6 Ga at 3.05 Å", "Pt1": "3 Zn at 2.65 Å, 4 Ga (1 at 2.68 and 3 at 2.72 Å), 1 Mg at 2.74 Å and 6 Pt (3 at 3.02 and 3 at 3.06 Å)", "Pt2": "1 Zn at 2.56 Å, 4 Ga (3 at 2.62 and 1 at 2.72 Å), 3 Mg at 2.72 Å and 3 Pt at 3.06 Å", "Zn": "8 Pt (2 at 2.56 and 6 at 2.65 Å) [cube]", "Ga": "8 Pt (3 at 2.62, 1 at 2.68 and 4 at 2.72 Å) and 3 Mg at 3.05 Å"}, "shortest_distances_of_other_pairs_Å": {"Zn–Ga": 3.13}, "lowest_mixture_of_other_formulas": [{"formula": "PtGa", "space_group": "P6_3/mmc", "share_of_atoms": 0.444, "formation_energy_eV_per_atom": -0.708, "structure_is_from": "Alexandria"}, {"formula": "MgPt4Zn3", "space_group": "I4/mmm", "share_of_atoms": 0.333, "formation_energy_eV_per_atom": -0.71, "structure_is_from": "Alexandria"}, {"formula": "Mg3Pt4Ga", "space_group": "I4/mmm", "share_of_atoms": 0.222, "formation_energy_eV_per_atom": -0.876, "structure_is_from": "Alexandria"}], "energy_above_that_mixture_meV_per_atom": 86}, "structure": {"cell": {"a": 4.368, "c": 21.417}, "sites": [["Mg", "3a", 0, 0, 0], ["Pt", "6c", 0, 0, 0.1281], ["Pt", "6c", 0, 0, 0.3803], ["Zn", "3b", 0, 0, 0.5], ["Ga", "6c", 0, 0, 0.2532]], "relaxed_in": "r²SCAN", "before_relaxation": {"source": "a calculated one from the Alexandria database", "space_group": "R-3m", "cell": {"a": 4.411, "c": 21.607}, "sites": [["Mg", "3a", 0, 0, 0], ["Pt", "6c", 0, 0, 0.1271], ["Pt", "6c", 0, 0, 0.3803], ["Zn", "3b", 0, 0, 0.5], ["Ga", "6c", 0, 0, 0.2527]]}}, "notes_on_the_results": {"notes": ["No lower state came from starting with parallel spins."]}, "run_times": {"relaxation_and_ground_state": ["The learned potential PET-MAD, first guess at the structure, which DFT may not use (8 atoms): 10 s on 4 vCPUs (Intel Xeon).", "Our DFT code, r²SCAN single point, 5 runs (8 atoms): from 8 s (108 k-points, spin-polarised) to 19 s (864 k-points) on 4 vCPUs (AMD EPYC), summing to 59 s.", "Our DFT code, r²SCAN relaxation, 2 runs (8 atoms): 7 s (392 k-points, 6 steps) and 10 s (864 k-points, 4 steps) on 16 vCPUs (AMD EPYC).", "Our DFT code, r²SCAN single point with band energies (8 atoms, 392 k-points, bands at 180 k-points): 19 s on 4 vCPUs (AMD EPYC).", "Our DFT code, r²SCAN single point with density of states (8 atoms, 196 k-points, 1,568-point k-mesh for the density of states): 14 s on 4 vCPUs (AMD EPYC).", "Our DFT code, r²SCAN+SOC single point with density of states (8 atoms, 196 k-points, 1,568-point k-mesh for the density of states): 18 s on 16 vCPUs (AMD EPYC).", "Together these used 16 vCPU-minutes."]}}